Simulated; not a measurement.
{"material": "amorphous SiO₂/largely crystalline HfO₂ with an oxide layer of 75% Sc and 25% In", "family": "dipole layers between amorphous silica and largely crystalline hafnia", "design": {"dopant": "Sc", "codopant": "In", "share": 25}, "added_cations_1e14_per_cm2": {"In": 1.81, "Sc": 5.44}, "method": "Learned potentials made this structure. NEP89 quenched the two films, and PET-MAD relaxed them, and then, with every mass set to 25 u, melted the middle of the stack at 5000 K, held it at 3200 K for 4.5 ps, cooled it to 1400 K in 9 ps and then to 100 K, and relaxed it. r²SCAN at 500 eV (PAW, Γ point, dipole correction) then relaxed it for up to 12 steps, towards 0.12 eV/Å. Atoms tagged 0 stayed where the potentials put them, and those tagged 2 moved as one body. The undoped stacks' and crystalline oxides' values were calculated beforehand in the DFT code, with the same PAW files. A threshold shift is the vacuum step of a blank, which is the same stack with a layer of HfO₂, less this stack's.", "check_against_measurements": "This method missed its check: for six elements, differences between mean shifts were 0.32 V off, where 0.25 was allowed and predicting no change gives 0.44. That supports a large change's direction, and not its size. The other quantities are unchecked. No measured shift was compared for In. Measured with Sc alone, in other stacks: −0.05 V for a whole film of its oxide, with fixed charge taken out (Adachi et al., ECS Transactions 11(4), 157, 2007).", "limits": "There is no silicon channel, gate metal or fixed charge, and the layer was put at the interface by hand. The potentials have no explicit long-range electrostatics. PET-MAD's energies favour large dipoles more than r²SCAN's do, so it probably exaggerates differences between layers. The slab's free faces can set its gap. The melt's height is fixed by an assumed volume for each oxide, which the added thickness mostly repeats.", "note": "This is one small glass. Its step scatters from glass to glass by 0.6 to 1.2 V, depending on the layer, so only the mean of many is a prediction. A state's shares are as the DFT code divides it among the atoms, and another division would give other shares.", "zero_of_the_shifts": "The blank only adds HfO₂ to HfO₂, which should shift nothing, yet its vacuum step lies 0.26 ± 0.05 V from that of the stack with no layer, for an unknown cause. So the zero of these shifts is unsure by about that much, and those from the blank were mostly more negative than the measured ones. This layer's mean shift is negative from the blank and positive from the stack with no layer, so the calculation doesn't show which way it moves a threshold.", "threshold_shift_of_all_cells_V": {"mean": -0.006, "standard_error": 0.071, "cells": 124, "mean_from_the_stack_with_no_layer": 0.261}, "r2SCAN": {"vacuum_step_hafnia_less_silica_eV": -1.574, "slab_gap_eV": 3.372, "highest_filled_state_shares": {"O": 0.96, "Si": 0.0, "Hf": 0.04, "Sc": 0.0, "In": 0.0}, "lowest_empty_state_shares": {"O": 0.5, "Si": 0.01, "Hf": 0.11, "Sc": 0.04, "In": 0.34}, "threshold_shift_V": 0.284, "largest_force_left_eV_per_angstrom": 0.112, "dopants": {"In": {"effective_coordination_number": 4.34, "oxygen_bond_angstrom": 2.138, "share_of_its_oxygens_on_Si": 0.6, "share_of_its_oxygens_on_Hf": 0.5}, "Sc": {"effective_coordination_number": 4.85, "oxygen_bond_angstrom": 2.085, "share_of_its_oxygens_on_Si": 0.45, "share_of_its_oxygens_on_Hf": 0.55}}, "Si_O_Si_bridges": 41, "oxygens_on_one_Si": 14, "O_O_bonds": 0}, "structure_from_the_learned_potentials": {"cell_angstrom": [10.5, 10.5, 29.0], "elements": "O O O Si O Si Si Si Si O O O Si O O Si O O Si O Si O O Si O Si O Si O Si O O O O O Si O O Si O Si O O O O O O Si O O O O O O O Si O Si Si Si Si O Si O O O O O Si O O O O Hf O Hf Hf O O O O O O O O O Hf Hf O O O Hf O Hf O O O O Hf O Hf O O O Hf O Hf Hf O O O O Hf Hf Hf O Hf Hf O Hf O O O Hf Hf Hf O O O Hf O Hf O O O O O O O O Hf O O O O O O Sc O Sc O Sc O O In Sc O Sc O O O O Sc In", "tags": "10100111100101111100001100001000111111010101001000010001111010110101010022122122122221112121112222212211211121221221111211112212122111212111122211111111111111111111", "positions_angstrom": [[2.925, 5.284, 10.286], [8.64, 5.703, 7.63], [2.477, 9.903, 9.209], [5.654, 4.928, 6.82], [6.681, 10.021, 8.93], [6.053, 0.987, 9.243], [1.317, 7.162, 16.193], [3.25, 6.371, 11.464], [1.658, 4.846, 9.336], [6.353, 4.644, 8.267], [8.553, 8.902, 7.512], [0.992, 2.805, 12.429], [1.719, 0.686, 8.611], [9.277, 8.573, 11.998], [8.641, 6.069, 11.724], [9.312, 10.248, 11.517], [4.81, 0.686, 10.27], [9.519, 2.09, 10.817], [2.967, 1.622, 6.042], [2.766, 3.223, 5.731], [8.082, 9.222, 9.009], [2.188, 3.916, 8.1], [7.883, 7.83, 9.843], [0.566, 2.59, 10.877], [8.873, 7.211, 5.483], [7.969, 4.474, 8.477], [9.904, 9.843, 5.471], [2.728, 4.519, 6.684], [6.895, 5.61, 13.635], [0.227, 0.651, 6.012], [0.451, 7.987, 6.852], [4.494, 1.259, 5.548], [7.918, 3.528, 12.348], [9.11, 10.11, 9.903], [8.28, 4.265, 10.001], [2.398, 8.329, 9.482], [1.402, 1.637, 9.879], [6.736, 7.79, 12.219], [8.563, 2.838, 6.089], [5.659, 1.852, 12.543], [8.208, 5.837, 6.059], [7.02, 1.993, 10.085], [2.876, 1.287, 7.636], [5.019, 9.978, 12.878], [8.455, 3.114, 7.703], [5.592, 3.574, 5.955], [4.624, 6.183, 12.312], [9.53, 8.482, 6.298], [0.432, 0.506, 7.628], [6.58, 5.996, 6.012], [1.726, 0.815, 5.35], [0.954, 8.084, 10.156], [4.114, 5.325, 6.946], [0.811, 6.047, 8.639], [7.326, 1.817, 5.674], [8.114, 7.543, 11.413], [3.224, 1.36, 12.421], [4.63, 0.766, 11.884], [5.856, 6.807, 13.185], [1.43, 6.865, 7.387], [8.111, 2.89, 10.857], [1.761, 5.754, 6.236], [8.251, 5.018, 12.91], [0.602, 4.076, 10.248], [8.563, 4.352, 5.403], [5.377, 7.637, 14.497], [5.712, 1.647, 7.787], [3.43, 7.81, 10.67], [5.797, 2.002, 6.216], [9.532, 5.104, 13.899], [2.737, 7.598, 8.017], [9.898, 2.016, 5.708], [8.221, 3.053, 21.837], [9.695, 10.052, 23.221], [3.246, 4.046, 13.959], [9.697, 3.052, 23.222], [1.858, 8.302, 22.118], [7.298, 8.217, 19.973], [0.491, 4.8, 23.589], [2.971, 6.552, 21.834], [0.907, 2.967, 15.027], [5.692, 6.554, 21.64], [8.55, 1.304, 23.65], [3.298, 4.802, 23.648], [8.219, 6.555, 21.838], [2.174, 9.328, 13.462], [7.379, 2.449, 16.536], [0.427, 6.724, 19.521], [0.49, 8.303, 23.592], [9.22, 5.964, 18.925], [5.69, 10.052, 21.64], [4.068, 0.82, 16.988], [5.643, 1.929, 17.711], [7.21, 6.547, 18.853], [0.444, 3.052, 21.634], [5.739, 1.302, 23.597], [2.973, 3.052, 21.833], [8.55, 8.304, 23.65], [4.444, 3.051, 23.224], [9.017, 1.389, 16.491], [7.108, 1.304, 22.125], [3.297, 1.303, 23.647], [1.566, 6.847, 17.802], [4.172, 3.55, 19.229], [7.109, 4.803, 22.124], [0.271, 0.337, 15.006], [2.286, 3.156, 19.172], [1.104, 10.078, 19.369], [0.442, 10.051, 21.635], [6.782, 4.843, 19.921], [0.442, 6.553, 21.635], [8.551, 4.805, 23.649], [8.278, 9.911, 19.469], [7.106, 8.304, 22.127], [1.86, 4.801, 22.118], [1.88, 1.393, 20.023], [1.37, 4.45, 13.81], [9.437, 9.77, 16.091], [9.971, 8.7, 19.439], [4.442, 10.052, 23.225], [1.954, 8.261, 19.937], [7.707, 6.805, 16.845], [1.531, 4.906, 19.944], [6.025, 2.966, 19.511], [1.859, 1.303, 22.118], [9.695, 6.553, 23.221], [5.418, 7.335, 17.987], [5.739, 4.802, 23.594], [0.254, 3.056, 18.262], [4.442, 6.551, 23.224], [5.694, 3.052, 21.64], [0.598, 1.805, 16.536], [7.9, 9.596, 17.577], [4.941, 9.649, 16.245], [3.297, 8.302, 23.646], [0.478, 10.407, 17.514], [0.49, 1.303, 23.589], [9.74, 0.881, 19.68], [7.764, 9.5, 14.974], [3.316, 0.91, 15.078], [9.43, 2.772, 19.677], [2.97, 10.053, 21.834], [8.219, 10.053, 21.837], [5.738, 8.302, 23.599], [6.127, 1.81, 15.078], [8.047, 4.155, 15.988], [2.511, 2.168, 17.377], [6.759, 0.349, 13.689], [10.358, 7.913, 16.002], [6.497, 8.361, 16.253], [0.319, 0.026, 12.006], [4.335, 2.429, 13.98], [7.115, 1.233, 20.058], [1.952, 6.349, 12.506], [3.5, 8.048, 18.051], [9.143, 5.704, 15.862], [7.897, 3.085, 18.491], [1.502, 0.842, 13.472], [2.697, 7.975, 15.913], [8.11, 0.41, 12.319], [3.098, 10.074, 18.285], [1.004, 5.753, 15.446], [3.83, 9.155, 14.511], [1.0, 8.329, 12.157]]}, "structure_after_r2SCAN": {"cell_angstrom": [10.5, 10.5, 29.0], "elements": "O O O Si O Si Si Si Si O O O Si O O Si O O Si O Si O O Si O Si O Si O Si O O O O O Si O O Si O Si O O O O O O Si O O O O O O O Si O Si Si Si Si O Si O O O O O Si O O O O Hf O Hf Hf O O O O O O O O O Hf Hf O O O Hf O Hf O O O O Hf O Hf O O O Hf O Hf Hf O O O O Hf Hf Hf O Hf Hf O Hf O O O Hf Hf Hf O O O Hf O Hf O O O O O O O O Hf O O O O O O Sc O Sc O Sc O O In Sc O Sc O O O O Sc In", "tags": "10100111100101111100001100001000111111010101001000010001111010110101010022122122122221112121112222212211211121221221111211112212122111212111122211111111111111111111", "positions_angstrom": [[2.894, 5.24, 10.283], [8.64, 5.703, 7.63], [2.467, 9.902, 9.218], [5.654, 4.928, 6.82], [6.681, 10.021, 8.93], [6.033, 0.977, 9.231], [1.203, 7.072, 16.115], [3.171, 6.332, 11.455], [1.63, 4.828, 9.324], [6.353, 4.644, 8.267], [8.553, 8.902, 7.512], [0.938, 2.771, 12.39], [1.719, 0.686, 8.611], [9.209, 8.556, 11.987], [8.604, 6.052, 11.753], [9.272, 10.224, 11.495], [4.768, 0.655, 10.222], [9.475, 2.082, 10.773], [2.967, 1.622, 6.042], [2.766, 3.223, 5.731], [8.082, 9.222, 9.009], [2.188, 3.916, 8.1], [7.866, 7.823, 9.83], [0.517, 2.581, 10.837], [8.873, 7.211, 5.483], [7.969, 4.474, 8.477], [9.904, 9.843, 5.471], [2.728, 4.519, 6.684], [6.799, 5.56, 13.596], [0.227, 0.651, 6.012], [0.451, 7.987, 6.852], [4.494, 1.259, 5.548], [7.881, 3.494, 12.34], [9.11, 10.109, 9.883], [8.254, 4.269, 10.006], [2.363, 8.328, 9.471], [1.388, 1.637, 9.87], [6.658, 7.736, 12.168], [8.563, 2.838, 6.089], [5.597, 1.805, 12.486], [8.208, 5.837, 6.059], [6.973, 1.993, 10.083], [2.876, 1.287, 7.636], [4.948, 9.937, 12.819], [8.455, 3.114, 7.703], [5.592, 3.574, 5.955], [4.543, 6.123, 12.29], [9.53, 8.482, 6.298], [0.432, 0.506, 7.628], [6.58, 5.996, 6.012], [1.726, 0.815, 5.35], [0.896, 8.096, 10.097], [4.114, 5.325, 6.946], [0.811, 6.047, 8.639], [7.326, 1.817, 5.674], [8.06, 7.512, 11.397], [3.165, 1.314, 12.376], [4.565, 0.725, 11.826], [5.779, 6.758, 13.136], [1.43, 6.865, 7.387], [8.073, 2.884, 10.839], [1.761, 5.754, 6.236], [8.18, 4.985, 12.917], [0.552, 4.07, 10.22], [8.563, 4.352, 5.403], [5.274, 7.591, 14.43], [5.712, 1.647, 7.787], [3.348, 7.782, 10.687], [5.797, 2.002, 6.216], [9.422, 5.041, 13.95], [2.737, 7.598, 8.017], [9.898, 2.016, 5.708], [8.031, 2.916, 21.731], [9.505, 9.915, 23.116], [3.148, 3.952, 13.96], [9.507, 2.915, 23.116], [1.668, 8.165, 22.012], [7.136, 8.083, 19.864], [0.301, 4.663, 23.483], [2.781, 6.415, 21.728], [0.789, 2.866, 14.968], [5.502, 6.417, 21.534], [8.36, 1.166, 23.544], [3.108, 4.665, 23.542], [8.029, 6.418, 21.732], [2.104, 9.277, 13.384], [7.249, 2.332, 16.48], [0.267, 6.612, 19.41], [0.3, 8.166, 23.486], [9.097, 5.835, 18.705], [5.5, 9.916, 21.535], [3.923, 0.709, 16.925], [5.485, 1.821, 17.622], [7.05, 6.428, 18.739], [0.254, 2.914, 21.528], [5.549, 1.165, 23.491], [2.783, 2.916, 21.727], [8.36, 8.168, 23.544], [4.254, 2.914, 23.118], [8.883, 1.285, 16.333], [6.918, 1.167, 22.02], [3.107, 1.166, 23.541], [1.45, 6.783, 17.728], [4.021, 3.438, 19.128], [6.919, 4.666, 22.018], [0.197, 0.214, 14.939], [2.143, 3.031, 19.083], [0.932, 9.948, 19.286], [0.252, 9.914, 21.529], [6.644, 4.717, 19.806], [0.252, 6.416, 21.529], [8.361, 4.668, 23.543], [8.101, 9.794, 19.376], [6.916, 8.167, 22.021], [1.67, 4.664, 22.012], [1.708, 1.27, 19.923], [1.286, 4.373, 13.79], [9.321, 9.664, 15.985], [9.8, 8.566, 19.353], [4.252, 9.915, 23.119], [1.767, 8.138, 19.869], [7.575, 6.726, 16.747], [1.344, 4.769, 19.843], [5.872, 2.828, 19.42], [1.669, 1.166, 22.012], [9.505, 6.416, 23.115], [5.295, 7.201, 17.875], [5.549, 4.665, 23.488], [0.11, 2.943, 18.156], [4.252, 6.414, 23.118], [5.504, 2.915, 21.534], [0.46, 1.687, 16.453], [7.772, 9.5, 17.477], [4.79, 9.52, 16.242], [3.107, 8.165, 23.54], [0.282, 10.292, 17.452], [0.3, 1.166, 23.483], [9.557, 0.775, 19.61], [7.636, 9.402, 14.877], [3.224, 0.802, 15.009], [9.332, 2.67, 19.604], [2.78, 9.916, 21.728], [8.029, 9.916, 21.732], [5.548, 8.165, 23.493], [6.006, 1.693, 15.022], [7.872, 4.067, 15.99], [2.366, 2.035, 17.3], [6.689, 0.286, 13.619], [10.237, 7.8, 15.91], [6.386, 8.273, 16.165], [0.277, -0.0, 11.96], [4.269, 2.353, 13.934], [6.88, 1.052, 19.957], [1.863, 6.29, 12.478], [3.392, 7.955, 17.913], [9.034, 5.586, 15.934], [7.768, 2.899, 18.445], [1.437, 0.793, 13.424], [2.571, 7.889, 15.809], [8.069, 0.398, 12.277], [2.919, 9.952, 18.206], [0.937, 5.632, 15.43], [3.732, 9.104, 14.441], [0.919, 8.266, 12.1]]}, "run_times": ["melt and quench of 2 cells with the learned potential PET-MAD, 64 runs (164 atoms): 2,433 to 5,319 s each on 4 vCPUs (AMD EPYC, Intel Xeon).", "r²SCAN relaxation, 126 runs (164 atoms): 102 to 1,076 s each on 16 vCPUs (AMD EPYC, Intel Xeon).", "HSE06 single point, 4 runs (164 atoms): 652 to 1,494 s each on 16 vCPUs (AMD EPYC, Intel Xeon)."]}